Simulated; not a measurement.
{"formula": "Ta2Ni3Se8", "space_group": "Pbam", "property": "effective masses", "method": {"name": "r²SCAN without spin–orbit coupling or phonons, as the bare bands' conductivity masses, averaged over each edge's carriers at 300 K", "program": "The DFT code and BoltzTraP2 26.3.1", "known_error": "We have no test on the edges of a gap that may lie between d levels, whose masses depend strongly on the functional."}, "notes": ["A carrier's mass is the harmonic mean over directions.", "The distance to the next band is the least at one k-point, among the states within 0.1 eV of the edge.", "Coordinates of k are in the reciprocal axes of the conventional cell."], "values": {"electron_mass_mₑ": 0.64, "electron_masses_by_direction_mₑ": {"along a": 0.42, "along c": 0.71, "along b": 1.0}, "electron_density_of_states_mass_mₑ": 0.82, "effective_density_of_conduction_states_at_300_K_per_cm3": 1.9e+19, "conduction_bottom_at": "Γ", "distance_to_the_next_conduction_band_eV": 0.1, "hole_mass_mₑ": 2.1, "hole_masses_by_direction_mₑ": {"along c": 1.6, "along a": 1.8, "along b": 4.4}, "hole_density_of_states_mass_mₑ": 4.2, "effective_density_of_valence_states_at_300_K_per_cm3": 2.1e+20, "valence_top_at": "near k = (0.4, 0.04, 0.08)", "distance_to_the_next_valence_band_eV": 0.0}, "structure": {"cell": {"a": 10.811, "b": 14.972, "c": 3.47}, "sites": [["Ni", "2a", 0, 0, 0], ["Ni", "4g", 0.1502, 0.2718, 0], ["Ta", "4h", 0.19, 0.8743, 0.5], ["Se", "4g", 0.0145, 0.8445, 0], ["Se", "4g", 0.2145, 0.0013, 0], ["Se", "4h", 0.075, 0.3638, 0.5], ["Se", "4h", 0.2308, 0.7081, 0.5]], "relaxed_in": "r²SCAN", "starting_structure": "a calculated one from the Materials Project"}, "ground_state": {"method": "r²SCAN", "program": "dft", "energy_above_hull_meV_per_atom": 0, "magnetic_order": "none"}, "notes_on_the_results": {"notes": ["The remaining notes are on the crystal's structure and ground state.", "At its size, the gap in r²SCAN is typically 20 to 40% too narrow, by our tests, and can be under half the real one."]}, "run_times": {"this_property": ["r²SCAN single point with band energies, 7 runs (26 atoms, 60 k-points): from 21 s (bands at 1 k-point) to 1.7 min (bands at 320 k-points) on 16 vCPUs (AMD EPYC), summing to 8.3 min.", "BoltzTraP2, band interpolation and Boltzmann transport (26 atoms, 12 bands, 643 irreducible k-points): 9 s on 4 vCPUs (Intel Xeon).", "Together these used 2.2 vCPU-hours."]}}